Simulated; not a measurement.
{"formula": "La3AuN", "space_group": "Cmcm", "property": "plasma frequency and Fermi velocity", "method": {"name": "r²SCAN+rVV10", "program": "The DFT code and BoltzTraP2 26.3.1", "known_error": "In our tests on 28 metals, its plasma frequencies missed the measured ones by 13% in the median and were mostly too high, most of all in the magnets Fe and FeSn, at 1.7 and 2.6 times the measured."}, "notes": ["BoltzTraP2 interpolated the bands from 2412 irreducible k-points. The sums over the Fermi surface are at 300 K, without spin–orbit coupling. The plasma frequency is Drude's, unscreened. All electrons are taken to have one mean free path λ, which isn't calculated. Correlations that make electrons heavier are left out."], "caution": "The crystal's structure or ground state is in some doubt; see the notes after the results.", "values": {"plasma_frequency_eV": 3.37, "rms_fermi_velocity_1e5_m_per_s": 3.81, "resistivity_times_mean_free_path_1e-16_ohm_m2": 17.7, "lowest_plasma_frequency_eV": 2.65, "highest_plasma_frequency_eV": 3.68, "resistivity_times_mean_free_path_along_best_axis_1e-16_ohm_m2": 14.6, "resistivity_times_mean_free_path_along_worst_axis_1e-16_ohm_m2": 27.4}, "structure": {"cell": {"a": 5.216, "b": 13.095, "c": 7.475}, "sites": [["La", "4c", 0, 0.0397, 0.25], ["La", "8f", 0, 0.3672, 0.0229], ["Au", "4c", 0, 0.8085, 0.25], ["N", "4c", 0, 0.5184, 0.25]], "relaxed_in": "r²SCAN+rVV10", "starting_structure": "a calculated one from the Alexandria database"}, "ground_state": {"method": "r²SCAN+rVV10", "program": "dft", "energy_above_hull_meV_per_atom": 58, "magnetic_order": "none"}, "notes_on_the_results": {"notes": ["The plasma frequency is 3.68 eV along a, 3.66 along c and 2.65 along b, with a root mean square of 3.37. On their own k-mesh, these sums have 0.76 states per eV and atom at the Fermi level.", "The resistivity times λ is 14.6 × 10⁻¹⁶ Ω m² along a, 15.5 along c and 27.4 along b, with a harmonic mean of 17.7.", "The remaining notes are on the crystal's structure and ground state.", "The crystal lies 58 meV per atom above another structure of this formula, one from OQMD in space group Pnma."]}, "run_times": {"this_property": ["r²SCAN+rVV10 single point with band energies, 10 runs (10 atoms, 192 k-points): from 14 s (bands at 144 k-points) to 79 s (bands at 320 k-points) on 16 vCPUs, summing to 6.3 min.", "BoltzTraP2, band interpolation and Boltzmann transport, 5 runs (10 atoms, 7 bands): from 3 s (60 irreducible k-points) to 30 s (2,412 irreducible k-points) on 4 vCPUs (Intel Xeon), summing to 47 s.", "Together these used 1.7 vCPU-hours."]}}